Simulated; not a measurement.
{"formula": "CsMnPO3F3", "space_group": "P2_1", "property": "refractive index and optical absorption", "method": {"name": "r²SCAN+U by independent particles, moved to HSE06's gap, without excitons, local fields, phonons or spin–orbit coupling", "program": "dft", "known_error": "We have no test on magnets, and in our tests on 54 other crystals with direct gaps over 1.2 eV, it missed the refractive index measured below the gap by 3% on average."}, "notes": ["In a magnet one shift for all transitions is crude, and those within an ion's own shell, which colour many such crystals, are missing.", "The onsets share the error of HSE06's gap. In our tests on 44 magnetic insulators of 3d metals, HSE06 missed the measured gap, mostly an edge of absorption, by 0.7 eV on average, and was usually too wide.", "Coordinates of k are in the reciprocal axes of the conventional cell.", "The remaining notes are on the crystal's structure and ground state.", "In our tests on oxides, the gap in r²SCAN with a U missed measured ones by 0.5 eV on average, and was about as often too wide as too narrow.", "r²SCAN+U can choose the wrong magnetic order, or give one to a crystal that really has none."], "caution": "The crystal's structure or ground state is in some doubt; see the notes after the results.", "structure": {"cell": {"a": 7.595, "b": 9.949, "c": 7.667, "beta": 100.17}, "sites": [["Cs", "2a", 0.2345, 0, 0.2896], ["Cs", "2a", 0.2576, 0.2478, 0.7848], ["Mn", "2a", 0.0228, 0.8708, 0.7655], ["Mn", "2a", 0.2624, 0.6295, 0.4646], ["P", "2a", 0.1641, 0.632, 0.0518], ["P", "2a", 0.3959, 0.3523, 0.3598], ["O", "2a", 0.0394, 0.7115, 0.9119], ["O", "2a", 0.114, 0.4861, 0.0507], ["O", "2a", 0.1784, 0.7034, 0.2308], ["O", "2a", 0.2045, 0.3045, 0.357], ["O", "2a", 0.4156, 0.5046, 0.3656], ["O", "2a", 0.4782, 0.7773, 0.5017], ["F", "2a", 0.0036, 0.5151, 0.3972], ["F", "2a", 0.1259, 0.7594, 0.5583], ["F", "2a", 0.2337, 0.9386, 0.8778], ["F", "2a", 0.3176, 0.5404, 0.6736], ["F", "2a", 0.3559, 0.6426, 0.0067], ["F", "2a", 0.4404, 0.3103, 0.1759]], "relaxed_in": "r²SCAN+U (U = 1.7 eV on Mn)", "starting_structure": "a measured one from the Crystallography Open Database"}, "values": {"refractive_index_at_long_wavelengths": 1.59, "electronic_permittivity": 2.52, "refractive_index_at_589_nm": 1.61, "refractive_index_at_589_nm_by_polarisation": {"at 32° from a": 1.58, "along b": 1.61, "at 42° from c": 1.63}, "birefringence_at_long_wavelengths": 0.054, "birefringence_at_589_nm": 0.058, "abbe_number": 35, "onset_of_direct_absorption_at_1_per_μm_eV": 3.89, "onset_above_band_gap_eV": 0.02, "onset_of_direct_absorption_at_10_per_μm_eV": 4.01, "direct_absorption_at_589_nm_per_μm": 0, "efficiency_of_an_ideal_solar_cell_0.5_μm_thick_by_direct_absorption_percent": 0.1}, "ground_state": {"method": "r²SCAN+U", "program": "dft", "energy_above_hull_meV_per_atom": 0, "magnetic_order": "antiferromagnetic", "kind_of_order_is_decided_in_this_method": false}, "notes_on_the_results": {"notes": ["Every transition is moved up by 1.67 eV, which makes the least direct gap 3.89 eV, as in HSE06. That is also its band gap, to within 0.02 eV.", "The transition across r²SCAN+U's least direct gap, at the zone-boundary point k = (0, 0, 0.5), is weak: its Kane energy 2|p|²/m is 0.04 eV, as a mean over polarisations. No transition at that point up to 3.0 eV higher has a mean Kane energy of 1 eV.", "The polarisations' onsets lie close together: their spread, from where one reaches 1 per μm to where all do, is 0.02 eV.", "Up to 11 eV, the mean ε₂, smoothed by 0.1 eV, has 5 peaks, of which the lowest in energy and the most prominent are 0.53 at 4.0 eV, 1.2 at 5.0 eV, 0.50 at 6.4 eV and 1.7 at 7.9 eV.", "The remaining notes are on the crystal's structure and ground state.", "The magnetic order is undecided, since the lowest states are too close to rank with confidence.", "The gap depends on the order: in r²SCAN+U and on the same k-points, another state, with a net moment of 4.0 μB per formula unit, has a gap that is 0.22 eV narrower."]}, "run_times": {"this_property": ["HSE06 single point with band energies (36 atoms, 20 k-points, bands at 6 k-points, spin-polarised): 1.9 min on 32 vCPUs (AMD EPYC).", "r²SCAN+U single point with independent-particle optics (36 atoms, 72 k-points, 36-point k-mesh for the optics, 273 bands, k·p interpolation between the k-points, spin-polarised): 4.9 min on 16 vCPUs (AMD EPYC).", "r²SCAN+U single point with independent-particle optics (36 atoms, 72 k-points, 1 k-point for the optics, 73 empty bands, spin-polarised): 5.8 min on 16 vCPUs (AMD EPYC).", "Together these used 3.9 vCPU-hours."]}}